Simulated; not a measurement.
{"formula": "AgCd2InSe4", "space_group": "I-42m", "property": "point defect", "of": {"defect": "V on In's site"}, "method": {"name": "DD-RSH-CAM supercell at one k-point, with the atoms held where r²SCAN+rVV10 left them after a search in PBEsol, and corrected for its size", "program": "VASP 6.6.1, with our DFT code for the band gap and the permittivities, and pydefect 0.10.1 for the correction", "known_error": "Only four levels of V to Ni in semiconductors were checked, which were 0.5 eV from measured ones on average and up to 1.2."}, "notes": ["Charges from +2 to −2 were calculated, in a supercell of 48 atoms whose images lie 11.4 Å apart. There, at one mean-value k-point, away from Γ, VASP relaxed 22 defect structures with PBEsol, and then, with r²SCAN+rVV10, the best at each charge that the defect held. A relaxation stops, often at its first step in the second functional, once it is predicted to gain under 4 meV more in the first or 8 meV in the second, and that gain is counted. One that runs out of steps may have up to 50 meV left. The size correction (after Kumagai and Oba) uses a static permittivity of 10.4 to 10.6 by axis.", "VASP then ran DD-RSH-CAM on four of the defect's structures and on the perfect cell, with the atoms held. Those are the states that were stable in r²SCAN or might become so, and the hybrid hasn't tested any other charge. The valence-band top is the perfect cell's highest level, moved by r²SCAN's step from its k-point to the true top, and the gap of 1.6 eV is DD-RSH-CAM's by our DFT code. DD-RSH-CAM's share of exact exchange falls from 100% at short range to 14% at long range, which is the inverse of the crystal's electronic permittivity, and is half way between at 0.4 Å.", "Where V has a partly filled d or f shell, its levels are less sure, since its structures and spins are r²SCAN's, and a hybrid too can misplace such a shell.", "Only the nearest neighbours are listed, so longer bonds may be left out.", "The remaining notes are on the crystal's structure and ground state.", "r²SCAN+rVV10 puts Cu's and Ag's filled d levels too high, so such a compound's gap is typically 0.6 to 1.1 eV too narrow, and can close."], "caution": "Some of these results are doubtful; see the notes after them.", "values": {"host_band_gap_eV": 1.64, "stable_charges": [0], "transition_levels": []}, "structure": {"cell": {"a": 6.115, "c": 11.978}, "sites": [["Ag", "2a", 0, 0, 0], ["Cd", "4d", 0, 0.5, 0.25], ["In", "2b", 0, 0, 0.5], ["Se", "8i", 0.2468, 0.2468, 0.3769]], "relaxed_in": "r²SCAN+rVV10", "starting_structure": "a calculated one from the Alexandria database"}, "ground_state": {"method": "r²SCAN+rVV10", "program": "our DFT code", "energy_above_hull_meV_per_atom": 1, "magnetic_order": "none"}, "notes_on_the_results": {"notes": ["The defect is neutral at every Fermi level, with no level found in the gap. No positive state was found to be stable in the gap (though the crossing (+1/0) lies only 0.28 eV inside the valence band). No negative state was found to be stable in the gap (though the crossing (0/−1) lies only 0.02 eV inside the conduction band).", "Counting from the valence-band top, the study from r²SCAN+rVV10's energies, in HSE06's gap of 1.2 eV, has (+1/0) at 0.35 eV. That puts (+1/0) 0.84 eV below HSE06's conduction-band bottom.", "At a charge of 0, with two unpaired electrons and 93% of the atoms' spin on one V, it has 4 Se at 2.45 Å, where In had 4 Se at 2.59 Å.", "At a charge of −1, DD-RSH-CAM leaves a force of 0.8 eV/Å, net of any in the perfect cell, on an atom of a localised state that misses being stable by 0.02 eV, so that state might gain up to some tenths of an eV by relaxing."]}, "run_times": {"this_property": ["Our DFT code, r²SCAN DFPT permittivity and Born charges with their ground state (8 atoms, 200 k-points, further k-points of its own for the field's response): 26 s on 16 vCPUs (AMD EPYC).", "Our DFT code, RPA@r²SCAN dielectric matrix at one q-point with its ground state (8 atoms, 4 k-points, 934 empty bands, 150 eV screening cutoff): 12 s on 16 vCPUs (AMD EPYC).", "Our DFT code, DD-RSH-CAM single point (8 atoms, 75 k-points): 25 s on 16 vCPUs (AMD EPYC).", "Our DFT code, r²SCAN single point, 2 runs (8 atoms): 6 s (75 k-points) and 12 s (200 k-points) on 4 vCPUs (Intel Xeon 6975P-C).", "Our DFT code, r²SCAN single point with band energies, 3 runs (8 atoms): from 8 s (75 k-points, bands at 4 k-points) to 14 s (5×5×5 k-mesh, bands at 70 k-points) on 4 vCPUs, summing to 31 s.", "Our DFT code, HSE06 single point (8 atoms, 75 k-points): 36 s on 16 vCPUs (AMD EPYC).", "Our DFT code, r²SCAN DFPT Γ-point phonons, permittivity and Born charges with their ground state (8 atoms, 200 k-points, further k-points of its own for the field's response): 4.3 min on 4 vCPUs (Intel Xeon 6975P-C).", "pydefect, finite-size charge corrections, 23 runs: 2 to 3 s each on 4 vCPUs, summing to 59 s.", "Its runs, timed or not, include those on the perfect crystal, and the semilocal search for the defect's structures."]}}